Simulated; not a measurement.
{"material": "amorphous Zr₅₉Y₃₅Ti₆ oxide", "nominal_atomic_percent": {"O": 64.6, "Ti": 2.12, "Y": 12.39, "Zr": 20.88}, "how_its_cells_were_made": "The learned potential PET-MAD-S 1.6 cooled 6 melts of about 97 atoms (starting temperature 3600 to 4500 K) at 85 to 300 K/ps, with its pressure corrected to DFT's, to 45% of their starting temperature, and then to 300 K in a few ps. VASP, in r²SCAN+rVV10 without spin, then relaxed each glass's atoms and volume at 0 K. Springs kept the hot anions from pairing. So fast a quench leaves more disorder than a real glass has, and the composition may really crystallise or unmix.", "remarks": ["Some of these results are doubtful; see the notes after them."], "cell": "Number 2 of 5. One cell's values scatter about the glass's.", "atoms_in_the_cell": {"O": 62, "Ti": 2, "Y": 12, "Zr": 20}, "structure": {"method": "A learned potential's quench, last relaxed in r²SCAN+rVV10 by our DFT code.", "cubic_cell_side_angstrom": 10.787, "positions_angstrom": {"O": [[1.05, 5.75, 1.69], [5.94, 10.36, 4.37], [3.57, 6.74, 2.83], [7.55, 4.3, 9.15], [9.07, 0.19, 10.69], [8.15, 3.29, 1.42], [3.73, 7.14, 5.68], [9.28, 5.59, 2.46], [3.44, 10.48, 8.3], [3.16, 4.71, 0.47], [1.27, 8.26, 1.67], [1.05, 7.29, 7.61], [4.83, 7.15, 0.43], [0.81, 10.24, 3.37], [6.9, 6.09, 6.44], [5.9, 8.67, 7.37], [5.87, 7.46, 4.21], [9.18, 9.18, 2.94], [2.29, 2.43, 9.82], [4.18, 4.44, 6.28], [9.97, 2.56, 7.46], [3.09, 4.09, 3.89], [8.26, 10.7, 5.05], [10.29, 2.71, 9.84], [0.45, 3.0, 1.67], [3.13, 8.64, 10.22], [3.94, 9.39, 2.52], [0.88, 0.52, 8.49], [1.17, 0.45, 0.87], [6.8, 9.39, 1.76], [1.7, 6.37, 9.95], [9.54, 7.95, 0.66], [0.49, 9.33, 10.11], [6.13, 4.73, 3.94], [7.0, 6.59, 2.04], [5.81, 9.88, 9.81], [6.12, 1.11, 2.11], [9.68, 4.9, 5.12], [5.08, 2.31, 9.47], [1.51, 5.52, 5.62], [9.79, 5.34, 10.27], [0.94, 4.33, 8.35], [0.18, 7.09, 3.84], [3.44, 9.73, 5.2], [10.5, 0.3, 6.12], [0.88, 8.75, 5.63], [2.13, 2.2, 6.82], [4.83, 1.44, 6.64], [7.37, 3.09, 6.39], [5.2, 2.2, 4.28], [8.95, 8.98, 8.48], [7.82, 2.04, 3.94], [7.19, 0.61, 7.64], [9.68, 0.79, 2.38], [8.9, 7.89, 5.64], [5.68, 3.9, 1.09], [7.04, 7.29, 9.49], [3.36, 1.69, 1.77], [9.41, 6.22, 7.72], [2.76, 1.14, 4.26], [0.56, 2.6, 4.23], [4.56, 6.22, 8.47]], "Ti": [[1.15, 2.46, 8.36], [10.41, 6.89, 2.06]], "Y": [[7.76, 9.17, 10.54], [6.02, 4.47, 7.57], [1.91, 10.7, 6.48], [9.44, 0.37, 8.22], [7.84, 6.15, 4.22], [2.59, 5.8, 7.58], [0.82, 4.68, 3.68], [1.04, 4.33, 10.72], [2.2, 8.41, 3.79], [9.52, 2.66, 5.34], [7.66, 5.29, 0.44], [10.6, 7.38, 9.39]], "Zr": [[2.08, 10.42, 9.96], [7.76, 7.57, 7.49], [2.73, 6.9, 0.75], [3.51, 2.72, 5.39], [4.34, 5.64, 4.44], [5.05, 8.7, 5.56], [5.3, 0.6, 8.51], [10.6, 9.77, 1.36], [7.72, 10.76, 3.06], [4.43, 0.42, 3.15], [6.47, 3.07, 2.75], [1.33, 1.41, 2.78], [4.93, 7.99, 9.33], [9.57, 2.08, 0.82], [6.68, 1.35, 5.73], [9.41, 4.27, 8.52], [5.54, 7.89, 2.18], [4.06, 2.99, 0.32], [10.0, 9.59, 4.82], [10.76, 6.72, 6.02]]}}, "density": {"method": "The volume that VASP's r²SCAN+rVV10 gave after the learned potential's quench.", "known_error": "It was 4% from the measured density (root mean square) in 45 oxide glasses and dense films.", "g_per_cm3": 5.26}, "thermal_conductivity": {"method": "Calculated by the harmonic theory of Allen and Feldman, in r²SCAN+rVV10 without spin, by our plane-wave PAW DFT code. That relaxed the cell's atoms again at its volume, to 0.003 eV/Å, and found its force constants by perturbation theory, at 500 eV and Γ. They were interpolated to 4×4×4 wavevectors, with the long-ranged forces of the Born charges. A mode's diffusivity sums its couplings to the others by the heat flux, and we gave that sum's delta function a Gaussian's standard deviation of 1.2 meV, which is four spacings of the lower half of the modes. The modes have Bose–Einstein statistics, and the structure is frozen at every temperature. Anharmonicity, the long free paths of sound waves, any electrons' heat and a film's interfaces are left out.", "known_error": "It usually reads low, and it failed its check on films. For about 55 bulk oxide glasses at room temperature, it gave a median 0.8 of the measured value, and 0.65 to 1.1 for eight in ten. About a quarter of those were measured as diffusivities, which we multiplied by our own heat capacities. For 19 oxide and nitride films the median was 0.8 too, but that range was 0.5 to 1.6, and it predicted the changes between one laboratory's films no better than assuming none. In–Zn and In–Ga–Zn oxides read 0.45 to 0.75, and no oxide of Hf or Zr could be checked. Other temperatures are nearly unchecked, and the cold values can be much lower still, as Si₃N₄'s was at 100 K.", "at_300_k_w_per_m_k": 0.991, "along_x_y_and_z_at_300_k_w_per_m_k": [1.02, 0.958, 0.992], "by_temperature_w_per_m_k": {"100 K": 0.49, "150 K": 0.689, "200 K": 0.829, "250 K": 0.925, "300 K": 0.991, "400 K": 1.07, "500 K": 1.11, "600 K": 1.14}}, "dielectric_response": {"method": "Perturbation theory in r²SCAN+rVV10 by our DFT code, on a shifted 2×2×2 mesh, with the ions' part from the harmonic modes at Γ. One soft mode can dominate that part in a cell.", "known_error": "These weren't themselves checked against measurements. In 356 oxide cells both constants were a median 2% above those of a method in VASP, whose static constant erred by about 25% against measured oxides. That one was 1.6 to 1.8 times too high for five of nine films with much La or Zr, and only 0.4 to 0.6 of the four highest measured constants, those of Nb₂O₅, SrTa₂O₆, LaLuO₃ and a bismuth borate.", "electronic_dielectric_constant": 4.43, "static_dielectric_constant": 23.5, "mean_born_charges_e": {"O": -2.53, "Ti": 4.66, "Y": 3.95, "Zr": 5.0}}, "notes_on_the_results": {"remarks": ["2 of the 6 melts showed Bragg peaks at first, and ended amorphous only when cooled again, faster.", "1 of the 6 melts ended with crystallites or stacked layers, and is left out."]}, "run_times": ["r²SCAN+rVV10 relaxation, perturbation theory with a field and Allen–Feldman sums in our DFT code (96 atoms): 437 s on 16 vCPUs (AMD EPYC)."]}